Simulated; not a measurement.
{"formula": "HfTaFe4", "space_group": "F-43m", "property": "magnetocrystalline anisotropy and orbital moments", "method": {"name": "r²SCAN with spin–orbit coupling, by second variation with a local stand-in for r²SCAN's exchange–correlation kernel in the spins' response", "program": "dft", "known_error": "We haven't tested its orbital moments against measurements."}, "notes": ["Orbital moments are means over a site's atoms, within atomic spheres, in second variation, and positive where parallel to the atom's spin.", "The finest k-mesh has 432 points, with 58 empty bands and a smearing of 0.1 eV.", "The remaining notes are on the crystal's structure and ground state.", "r²SCAN puts the magnetic metals Cr, Fe and Co too low in energy beside many of their compounds, so one that has been made can seem unstable, most of all where that element is among its competing phases.", "r²SCAN can give a metal moments that are too large, or that the real one lacks, and can choose the wrong order."], "structure": {"cell": {"a": 6.938}, "sites": [["Hf", "4a", 0, 0, 0], ["Ta", "4c", 0.25, 0.25, 0.25], ["Fe", "16e", 0.6248, 0.6248, 0.6248]], "relaxed_in": "r²SCAN", "starting_structure": "a calculated one from the Alexandria database"}, "values": {"anisotropy_constant_MJ_per_m3": null, "spin_magnetisation_T": 1.03, "orbital_moments_μB": {"spins along a": {"Hf": -0.03, "Ta": -0.029, "Fe": 0.053}}}, "ground_state": {"method": "r²SCAN", "program": "dft", "energy_above_hull_meV_per_atom": 12, "magnetic_order": "ferrimagnetic"}, "notes_on_the_results": {"notes": ["Spin–orbit coupling is added to the collinear state by second variation. In r²SCAN the spin moments within atomic spheres are Hf −0.43, Ta −0.69, Fe 2.39 μB.", "The crystal and its order are cubic, so to second order in the coupling no direction is favoured. The fourth-order constant that is left isn't calculated. In a metal it is usually some hundredths of a MJ/m³, but can be much more where an atom has a large orbital moment."]}, "run_times": {"this_property": ["r²SCAN single point with force-theorem magnetic anisotropy (6 atoms, 432 k-points, spin-polarised): 35 s on 4 vCPUs (AMD EPYC)."]}}